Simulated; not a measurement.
{"formula": "Ta4GeB", "space_group": "P4/mcc", "property": "plasma frequency and Fermi velocity", "method": {"name": "r²SCAN", "program": "The DFT code and BoltzTraP2 26.3.1", "known_error": "In our tests on 28 metals, its plasma frequencies missed the measured ones by 13% in the median and were mostly too high, most of all in the magnets Fe and FeSn, at 1.7 and 2.6 times the measured."}, "notes": ["BoltzTraP2 interpolated the bands from 729 irreducible k-points. The sums over the Fermi surface are at 300 K, without spin–orbit coupling. The plasma frequency is Drude's, unscreened. All electrons are taken to have one mean free path λ, which isn't calculated. Correlations that make electrons heavier are left out."], "structure": {"cell": {"a": 6.006, "c": 5.033}, "sites": [["Ta", "8m", 0.1838, 0.3568, 0], ["Ge", "2a", 0, 0, 0.25], ["B", "2c", 0.5, 0.5, 0.25]], "relaxed_in": "r²SCAN", "starting_structure": "a calculated one from the Alexandria database"}, "values": {"plasma_frequency_eV": 3.79, "rms_fermi_velocity_1e5_m_per_s": 4.9, "resistivity_times_mean_free_path_1e-16_ohm_m2": 17.3, "lowest_plasma_frequency_eV": 3.05, "highest_plasma_frequency_eV": 4.95, "resistivity_times_mean_free_path_along_best_axis_1e-16_ohm_m2": 10.3, "resistivity_times_mean_free_path_along_worst_axis_1e-16_ohm_m2": 26.2}, "ground_state": {"method": "r²SCAN", "program": "dft", "energy_above_hull_meV_per_atom": 25, "magnetic_order": "none"}, "notes_on_the_results": {"notes": ["The plasma frequency is 3.05 eV in the ab plane and 4.95 along c, with a root mean square of 3.79. On their own k-mesh, these sums have 0.35 states per eV and atom at the Fermi level.", "The resistivity times λ is 26.2 × 10⁻¹⁶ Ω m² in the ab plane and 10.3 along c, with a harmonic mean of 17.3."]}, "run_times": {"this_property": ["r²SCAN single point with band energies (12 atoms, 250 k-points, bands at 54 k-points): 21 s on 4 vCPUs (AMD EPYC).", "r²SCAN single point with band energies, 6 runs (12 atoms, 250 k-points): from 9 s (bands at 120 k-points) to 23 s (bands at 729 k-points) on 16 vCPUs (AMD EPYC), summing to 90 s.", "BoltzTraP2, band interpolation and Boltzmann transport, 4 runs (12 atoms): from 3 s (6 bands, 54 irreducible k-points) to 7 s (7 bands, 729 irreducible k-points) on 4 vCPUs (AMD EPYC), summing to 16 s.", "Together these used 26 vCPU-minutes."]}}